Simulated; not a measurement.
{"formula": "CsLuW2O8", "space_group": "P2/c", "property": "Seebeck coefficient against doping and temperature", "of": {"carriers": "electrons"}, "method": {"name": "Boltzmann equation at a constant relaxation time, on r²SCAN's bands with spin–orbit coupling", "program": "The DFT code and BoltzTraP2 26.3.1", "known_error": "In our only tests with gaps over 1 eV in r²SCAN, on three oxides and TiCoSb, whose gaps reach 2.2 eV, it fell short of all 14 measured coefficients, typically by a third. Our checks add no k-points between the lines that a note describes, so a value can occasionally be off by several times what they show, above all where many bands cross near an edge, as in a supercell."}, "notes": ["Each mass is that of one parabolic band with as many electrons and the same conductivity or Seebeck coefficient.", "While one sign of carrier conducts, the coefficient depends on how the relaxation time changes with energy, and not on its length. The second set of values has scattering in proportion to the density of states, which in doped crystals missed measurements by more, nearly always falling short, and sometimes had the wrong sign.", "The highest power factor is sought among the dopings of 10¹⁷ to 10²¹ per cm³ that give the coefficient the carriers' own sign, and leave the Fermi level within 0.5 eV of the gap.", "Doping only moves the Fermi level in the static crystal's bands, which is crude at 10²¹ per cm³. Phonon drag and polarons are left out, and whether the crystal can be so doped or so heated isn't calculated.", "The remaining notes are on the crystal's structure and ground state.", "In a wide-gap oxide of Ti, V, Nb, Ta, Mo or W, the gap in r²SCAN is typically 0 to 15% below the measured edge of absorption, by our tests."], "caution": "Some of these results are doubtful; see the notes after them.", "structure": {"cell": {"a": 9.58, "b": 5.103, "c": 7.36, "beta": 95.17}, "sites": [["Cs", "2e", 0, 0.0868, 0.25], ["Lu", "2f", 0.5, 0.0211, 0.25], ["W", "4g", 0.3121, 0.482, 0.4987], ["O", "4g", 0.145, 0.3913, 0.9573], ["O", "4g", 0.2959, 0.183, 0.6224], ["O", "4g", 0.3346, 0.3442, 0.2662], ["O", "4g", 0.4496, 0.2535, 0.9754]], "relaxed_in": "r²SCAN", "starting_structure": "a measured one from the Crystallography Open Database"}, "values": {"net_doping_per_cm3": [1e+18, 1e+19, 1e+20, 1e+21], "seebeck_coefficient_microvolt_per_K": {"300 K": [-707, -509, -312, -125], "600 K": [-758, -560, -361, -159], "900 K": [-776, -578, -379, -176]}, "seebeck_coefficient_with_scattering_by_density_of_states_microvolt_per_K": {"300 K": [-678, -480, -285, -110], "600 K": [-743, -545, -346, -148], "900 K": [-767, -568, -370, -168]}, "seebeck_coefficient_by_axis_microvolt_per_K": {"best conducting": {"300 K": [-737, -538, -341, -147], "600 K": [-778, -579, -380, -174], "900 K": [-789, -590, -391, -186]}, "second": {"300 K": [-679, -480, -282, -81], "600 K": [-715, -516, -317, -109], "900 K": [-736, -537, -338, -132]}, "third": {"300 K": [-626, -427, -226, -19], "600 K": [-675, -476, -277, -73], "900 K": [-710, -512, -313, -112]}}, "conductivity_over_relaxation_time_1e18_per_ohm_m_s": {"300 K": [0.005, 0.05, 0.49, 4.7], "600 K": [0.0043, 0.043, 0.42, 3.9], "900 K": [0.0034, 0.034, 0.34, 3.1]}, "conductivity_over_relaxation_time_by_axis_1e18_per_ohm_m_s": {"best conducting": {"300 K": [0.0089, 0.089, 0.9, 10], "600 K": [0.0093, 0.093, 0.93, 9.3], "900 K": [0.008, 0.08, 0.8, 7.5]}, "second": {"300 K": [0.0044, 0.044, 0.43, 3.4], "600 K": [0.0028, 0.027, 0.27, 2.1], "900 K": [0.0018, 0.018, 0.18, 1.4]}, "third": {"300 K": [0.0017, 0.016, 0.15, 0.66], "600 K": [0.0007, 0.007, 0.067, 0.41], "900 K": [0.00039, 0.0039, 0.038, 0.27]}}, "fermi_level_above_the_conduction_band_bottom_eV": {"300 K": [-0.15, -0.09, -0.03, 0.05], "600 K": [-0.35, -0.24, -0.11, 0.02], "900 K": [-0.57, -0.4, -0.21, -0.02]}, "conductivity_mass_in_electron_masses": {"300 K": [5.7, 5.7, 5.7, 6.0], "600 K": [6.6, 6.6, 6.7, 7.2], "900 K": [8.3, 8.3, 8.4, 9.2]}, "seebeck_mass_in_electron_masses": {"300 K": [5.2, 5.2, 5.2, 4.8], "600 K": [3.9, 3.9, 3.8, 3.3], "900 K": [3.0, 3.0, 2.9, 2.6]}, "highest_power_factor_over_relaxation_time_1e10_W_per_m_K2_s": {"300 K": 7.9, "600 K": 10, "900 K": 9.6}, "doping_at_that_power_factor_per_cm3": {"300 K": 6e+20, "600 K": 7e+20, "900 K": 8e+20}, "seebeck_coefficient_at_that_power_factor_microvolt_per_K": {"300 K": -161, "600 K": -190, "900 K": -200}, "gap_of_these_bands_eV": 3.8}, "ground_state": {"method": "r²SCAN", "program": "dft", "energy_above_hull_meV_per_atom": 0, "magnetic_order": "none"}, "notes_on_the_results": {"notes": ["The electrons are so heavy that they may hop rather than move in bands, which the calculation assumes.", "The bands have a gap of 3.80 eV, against a gap of 3.85 eV without spin–orbit coupling.", "Within 0.3 eV of their bottom, the conduction bands have minima at Γ (one valley) and at the zone-boundary point k = (0.5, 0, 0) (one valley, 0.19 eV higher). Here k is in the reciprocal axes of the conventional cell. Valleys with a barrier of under 15 meV between them count as one. Where two bands cross, the interpolation can make the crossing look like a valley.", "The sums count the calculated bands' states within 1.2 eV of the band edges, with BoltzTraP2's limit on the Fermi function's argument (fd._FD_XMAX) set to 60. For the second set, our script finds the mean squared velocity at each energy in bins of 0.005 meV, on up to eight randomly shifted k-meshes.", "BoltzTraP2 interpolated the bands from 559 k-points that symmetry leaves distinct, and misses further points near the edges by about 1 meV. The crystal's lattice planes lie up to 9.5 Å apart, so each k-point near a band edge was put on a line of 16 across the zone, at right angles to those planes. As a check, the sums were repeated with lines of half as many, and with a Fourier series that is smoother from one line to the next, each time with other random shifts. That changes the given tables of Seebeck coefficients and conductivities by 1% or less, with a coefficient's size taken as at least 86 μV/K and at most 500.", "The values without an axis are for grains of all orientations side by side. In so low a symmetry the axes are the conductivity's principal ones, which are found anew at each doping and temperature. It can conduct under 5% as well along the third as it does at best, so the coefficient there is of little use."]}, "run_times": {"this_property": ["r²SCAN+SOC single point with band energies, 2 runs (24 atoms, 32 k-points): 58 s (bands at 39 k-points) and 62 s (bands at 72 k-points) on 16 vCPUs (Intel Xeon).", "r²SCAN+SOC single point with band energies, 3 runs (24 atoms, 32 k-points): from 3.6 min to 4.4 min (both of those: bands at 161 k-points) on 16 vCPUs (Intel Xeon), summing to 12 min.", "BoltzTraP2, band interpolation and Boltzmann transport, 3 runs (24 atoms, 30 bands): from 29 s (283 irreducible k-points) to 39 s (559 irreducible k-points) on 4 vCPUs (AMD EPYC), summing to 1.7 min.", "BoltzTraP2, band interpolation and search for valleys (24 atoms, 30 bands, 83 irreducible k-points): 2 s on 4 vCPUs (Intel Xeon).", "Together these used 3.9 vCPU-hours."]}}